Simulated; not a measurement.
{"material": "amorphous SiO₂/largely crystalline HfO₂ with an oxide layer of 75% Lu and 25% Ba", "family": "dipole layers between amorphous silica and largely crystalline hafnia", "design": {"dopant": "Lu", "codopant": "Ba", "share": 25}, "added_cations_1e14_per_cm2": {"Ba": 1.81, "Lu": 5.44}, "method": "Learned potentials made this structure. NEP89 quenched the two films, and PET-MAD relaxed them, and then, with every mass set to 25 u, melted the middle of the stack at 5000 K, held it at 3200 K for 4.5 ps, cooled it to 1400 K in 9 ps and then to 100 K, and relaxed it. r²SCAN at 500 eV (PAW, Γ point, dipole correction) then relaxed it for up to 12 steps, towards 0.12 eV/Å. Atoms tagged 0 stayed where the potentials put them, and those tagged 2 moved as one body. The undoped stacks' and crystalline oxides' values were calculated beforehand in the DFT code, with the same PAW files. A threshold shift is the vacuum step of a blank, which is the same stack with a layer of HfO₂, less this stack's.", "check_against_measurements": "This method missed its check: for six elements, differences between mean shifts were 0.32 V off, where 0.25 was allowed and predicting no change gives 0.44. That supports a large change's direction, and not its size. The other quantities are unchecked. No measured shift was compared for Ba. No measured shift was compared for Lu.", "limits": "There is no silicon channel, gate metal or fixed charge, and the layer was put at the interface by hand. The potentials have no explicit long-range electrostatics. PET-MAD's energies favour large dipoles more than r²SCAN's do, so it probably exaggerates differences between layers. The slab's free faces can set its gap. The melt's height is fixed by an assumed volume for each oxide, which the added thickness mostly repeats.", "note": "This is one small glass. Its step scatters from glass to glass by 0.6 to 1.2 V, depending on the layer, so only the mean of many is a prediction. A state's shares are as the DFT code divides it among the atoms, and another division would give other shares.", "zero_of_the_shifts": "The blank only adds HfO₂ to HfO₂, which should shift nothing, yet its vacuum step lies 0.26 ± 0.05 V from that of the stack with no layer, for an unknown cause. So the zero of these shifts is unsure by about that much, and those from the blank were mostly more negative than the measured ones.", "threshold_shift_of_all_cells_V": {"mean": -0.548, "standard_error": 0.073, "cells": 128, "mean_from_the_stack_with_no_layer": -0.284}, "r2SCAN": {"vacuum_step_hafnia_less_silica_eV": -0.885, "slab_gap_eV": 3.986, "highest_filled_state_shares": {"O": 0.86, "Si": 0.0, "Hf": 0.02, "Lu": 0.11, "Ba": 0.0}, "lowest_empty_state_shares": {"O": 0.42, "Si": 0.0, "Hf": 0.56, "Lu": 0.01, "Ba": 0.01}, "threshold_shift_V": -0.742, "largest_force_left_eV_per_angstrom": 0.093, "dopants": {"Ba": {"effective_coordination_number": 4.35, "oxygen_bond_angstrom": 2.695, "share_of_its_oxygens_on_Si": 0.55, "share_of_its_oxygens_on_Hf": 0.27}, "Lu": {"effective_coordination_number": 4.79, "oxygen_bond_angstrom": 2.173, "share_of_its_oxygens_on_Si": 0.52, "share_of_its_oxygens_on_Hf": 0.39}}, "Si_O_Si_bridges": 43, "oxygens_on_one_Si": 10, "O_O_bonds": 0}, "structure_from_the_learned_potentials": {"cell_angstrom": [10.5, 10.5, 29.0], "elements": "O O O Si O Si Si Si O O O O O O Si O Si Si O O O O O O Si O Si O O Si Si Si O Si O O O Si Si O O O O O O O O Si O O O Si O Si O O O O O O Si O Si O Si O Si O Si O Si O O O O O O O Hf O O O O O O Hf Hf Hf O Hf O Hf O O Hf O O O O O O O O O O Hf O O Hf O O O O Hf O Hf Hf O O O O Hf O Hf O O Hf O O O Hf Hf O O Hf Hf Hf Hf O Hf Hf O O Hf Lu O Ba O Lu O O Lu O Ba O O O O O Lu O Lu Lu", "tags": "1010001111111110011110001100010101011111001110111010111000000010011100001121121121221222111112221212112112221122111122222121122111112122222122211111111111111111111", "positions_angstrom": [[0.287, 9.114, 14.644], [4.009, 0.845, 5.748], [3.603, 0.91, 10.493], [4.506, 9.771, 5.863], [3.148, 3.468, 6.216], [2.521, 4.906, 6.812], [3.002, 4.983, 9.781], [9.372, 2.917, 9.234], [9.12, 0.276, 11.554], [8.897, 5.577, 11.437], [9.584, 2.616, 12.849], [9.696, 8.14, 12.201], [1.714, 5.402, 10.592], [3.124, 7.747, 19.755], [5.988, 2.713, 12.094], [4.399, 2.02, 8.109], [7.486, 9.611, 6.055], [4.257, 2.212, 9.705], [8.326, 2.73, 10.508], [4.659, 10.301, 12.495], [3.391, 8.83, 10.634], [7.993, 0.663, 5.914], [10.472, 0.589, 6.298], [8.596, 8.468, 5.641], [4.473, 10.031, 10.931], [7.277, 8.978, 12.129], [9.773, 7.464, 6.196], [3.448, 8.718, 5.152], [9.188, 4.302, 8.326], [1.478, 9.229, 13.588], [3.411, 1.947, 6.811], [6.895, 8.08, 13.46], [0.634, 7.739, 5.307], [8.639, 1.811, 11.854], [2.069, 1.305, 7.469], [1.483, 10.111, 12.134], [1.94, 7.879, 12.685], [8.699, 9.222, 11.437], [9.314, 6.623, 12.682], [7.162, 1.684, 12.581], [2.666, 6.396, 6.104], [0.243, 10.16, 8.694], [8.852, 8.765, 9.882], [3.254, 3.4, 10.072], [10.46, 5.783, 13.4], [9.349, 5.873, 6.124], [5.67, 9.813, 9.837], [1.91, 8.704, 11.249], [0.914, 8.165, 10.124], [8.902, 1.745, 8.192], [5.634, 2.435, 10.522], [9.834, 4.478, 6.837], [4.235, 5.847, 10.447], [7.33, 5.214, 11.16], [0.278, 2.881, 9.968], [1.863, 9.152, 6.992], [10.144, 7.732, 7.773], [6.03, 9.548, 5.282], [9.42, 3.087, 6.032], [0.948, 4.583, 6.986], [9.185, 1.55, 6.592], [3.348, 5.159, 8.17], [5.687, 6.313, 9.934], [7.209, 9.273, 7.618], [2.166, 7.961, 5.878], [6.516, 6.656, 11.311], [10.265, 8.67, 9.085], [2.033, 6.841, 15.39], [1.078, 0.036, 7.354], [4.611, 9.432, 7.461], [5.838, 8.989, 8.416], [5.655, 7.423, 8.804], [0.706, 2.343, 18.21], [5.89, 6.011, 18.164], [1.726, 4.225, 23.795], [8.006, 6.856, 13.634], [8.679, 2.728, 18.538], [4.165, 0.716, 23.845], [7.183, 9.466, 19.672], [5.832, 9.453, 18.2], [1.762, 2.478, 21.839], [5.836, 0.724, 20.12], [1.725, 0.725, 23.792], [6.978, 7.719, 23.796], [8.754, 5.6, 18.785], [5.603, 4.219, 22.322], [0.355, 4.221, 22.32], [8.271, 5.968, 23.42], [0.66, 4.232, 20.114], [7.101, 2.311, 19.729], [8.626, 9.372, 18.102], [2.049, 5.973, 19.674], [4.255, 8.1, 16.287], [4.168, 4.218, 23.846], [5.603, 0.717, 22.323], [9.416, 0.72, 23.848], [0.667, 9.322, 18.058], [1.764, 9.469, 21.838], [6.701, 4.198, 12.244], [9.419, 4.22, 23.845], [8.349, 0.66, 19.865], [0.618, 7.681, 20.173], [9.734, 2.472, 22.03], [3.145, 0.729, 19.84], [3.422, 5.838, 18.122], [8.269, 9.467, 23.421], [9.739, 9.473, 22.032], [4.486, 2.467, 22.032], [10.107, 4.145, 18.255], [3.246, 4.224, 20.089], [7.013, 5.97, 21.837], [9.737, 5.97, 22.026], [3.232, 9.572, 18.019], [7.096, 6.115, 19.754], [5.81, 7.737, 20.158], [4.585, 4.231, 18.595], [8.268, 2.47, 23.423], [4.488, 9.466, 22.03], [7.014, 9.464, 21.839], [6.978, 4.222, 23.793], [1.727, 7.718, 23.789], [4.579, 0.771, 18.118], [1.764, 5.966, 21.833], [9.788, 7.6, 18.577], [0.725, 6.014, 18.083], [4.488, 5.967, 22.03], [0.352, 0.723, 22.322], [4.798, 0.661, 16.184], [0.598, 0.645, 20.148], [6.096, 4.223, 20.147], [1.994, 9.518, 19.68], [2.073, 2.435, 19.701], [9.419, 7.718, 23.842], [9.946, 4.194, 16.285], [0.355, 7.719, 22.317], [5.606, 7.717, 22.323], [3.019, 5.967, 23.418], [3.018, 2.469, 23.421], [4.168, 7.717, 23.846], [9.799, 0.78, 18.422], [3.019, 9.466, 23.42], [7.011, 2.468, 21.84], [6.975, 0.718, 23.793], [4.585, 7.726, 18.249], [0.513, 4.0, 11.778], [5.37, 7.664, 13.62], [8.228, 2.662, 15.239], [6.703, 5.028, 9.642], [2.132, 8.705, 16.332], [4.748, 2.677, 13.084], [9.348, 0.809, 16.449], [8.929, 9.334, 15.878], [2.686, 9.907, 14.465], [3.499, 5.79, 13.462], [5.917, 2.53, 18.143], [2.014, 3.227, 12.928], [7.147, 9.156, 14.709], [9.536, 7.435, 16.545], [3.426, 2.618, 18.114], [3.038, 1.478, 12.809], [8.321, 7.764, 19.985], [0.191, 6.014, 15.573], [4.918, 9.55, 14.86]]}, "structure_after_r2SCAN": {"cell_angstrom": [10.5, 10.5, 29.0], "elements": "O O O Si O Si Si Si O O O O O O Si O Si Si O O O O O O Si O Si O O Si Si Si O Si O O O Si Si O O O O O O O O Si O O O Si O Si O O O O O O Si O Si O Si O Si O Si O Si O O O O O O O Hf O O O O O O Hf Hf Hf O Hf O Hf O O Hf O O O O O O O O O O Hf O O Hf O O O O Hf O Hf Hf O O O O Hf O Hf O O Hf O O O Hf Hf O O Hf Hf Hf Hf O Hf Hf O O Hf Lu O Ba O Lu O O Lu O Ba O O O O O Lu O Lu Lu", "tags": "1010001111111110011110001100010101011111001110111010111000000010011100001121121121221222111112221212112112221122111122222121122111112122222122211111111111111111111", "positions_angstrom": [[0.384, 8.978, 14.508], [4.009, 0.845, 5.748], [3.642, 0.894, 10.498], [4.506, 9.771, 5.863], [3.148, 3.468, 6.216], [2.521, 4.906, 6.812], [3.044, 4.972, 9.782], [9.406, 2.91, 9.213], [9.182, 0.214, 11.54], [8.974, 5.479, 11.281], [9.65, 2.546, 12.819], [9.769, 8.049, 12.102], [1.762, 5.379, 10.602], [3.295, 7.54, 19.478], [6.056, 2.665, 12.042], [4.399, 2.02, 8.109], [7.486, 9.611, 6.055], [4.287, 2.194, 9.707], [8.385, 2.698, 10.497], [4.737, 10.222, 12.452], [3.474, 8.806, 10.526], [7.993, 0.663, 5.914], [10.472, 0.589, 6.298], [8.596, 8.468, 5.641], [4.522, 10.012, 10.887], [7.34, 8.893, 12.059], [9.773, 7.464, 6.196], [3.448, 8.718, 5.152], [9.188, 4.302, 8.326], [1.566, 9.119, 13.457], [3.411, 1.947, 6.811], [6.976, 7.911, 13.327], [0.634, 7.739, 5.307], [8.7, 1.751, 11.826], [2.069, 1.305, 7.469], [1.549, 10.021, 12.029], [2.051, 7.788, 12.559], [8.76, 9.162, 11.394], [9.401, 6.513, 12.526], [7.217, 1.626, 12.538], [2.666, 6.396, 6.104], [0.243, 10.16, 8.694], [8.881, 8.732, 9.839], [3.312, 3.397, 10.083], [10.554, 5.67, 13.23], [9.349, 5.873, 6.124], [5.733, 9.84, 9.811], [2.002, 8.63, 11.139], [0.992, 8.115, 10.021], [8.902, 1.745, 8.192], [5.696, 2.384, 10.475], [9.834, 4.478, 6.837], [4.29, 5.822, 10.439], [7.397, 5.128, 11.044], [0.334, 2.852, 9.893], [1.863, 9.152, 6.992], [10.144, 7.732, 7.773], [6.03, 9.548, 5.282], [9.42, 3.087, 6.032], [0.948, 4.583, 6.986], [9.185, 1.55, 6.592], [3.348, 5.159, 8.17], [5.734, 6.273, 9.889], [7.209, 9.273, 7.618], [2.166, 7.961, 5.878], [6.63, 6.594, 11.222], [10.297, 8.661, 9.067], [2.125, 6.692, 15.206], [1.078, 0.036, 7.354], [4.611, 9.432, 7.461], [5.838, 8.989, 8.416], [5.655, 7.423, 8.804], [0.886, 2.13, 17.971], [6.075, 5.8, 17.902], [1.918, 4.01, 23.55], [8.098, 6.702, 13.492], [8.858, 2.527, 18.325], [4.357, 0.501, 23.599], [7.353, 9.254, 19.432], [6.013, 9.241, 17.944], [1.953, 2.263, 21.593], [6.005, 0.522, 19.859], [1.917, 0.51, 23.546], [7.17, 7.504, 23.55], [8.938, 5.377, 18.596], [5.795, 4.004, 22.076], [0.546, 4.007, 22.074], [8.463, 5.753, 23.174], [0.856, 4.02, 19.875], [7.27, 2.107, 19.489], [8.81, 9.169, 17.915], [2.227, 5.76, 19.425], [4.369, 7.906, 16.072], [4.36, 4.003, 23.6], [5.794, 0.502, 22.077], [9.607, 0.506, 23.602], [0.828, 9.107, 17.844], [1.955, 9.255, 21.592], [6.758, 4.151, 12.163], [9.61, 4.005, 23.6], [8.51, 0.459, 19.644], [0.804, 7.46, 19.935], [9.926, 2.258, 21.784], [3.324, 0.534, 19.631], [3.596, 5.612, 17.867], [8.461, 9.253, 23.175], [9.931, 9.258, 21.786], [4.678, 2.253, 21.786], [10.286, 3.929, 18.036], [3.436, 4.017, 19.85], [7.205, 5.755, 21.591], [9.929, 5.755, 21.781], [3.405, 9.408, 17.803], [7.263, 5.901, 19.512], [5.981, 7.526, 19.905], [4.76, 4.018, 18.358], [8.46, 2.255, 23.177], [4.679, 9.252, 21.784], [7.206, 9.249, 21.593], [7.169, 4.007, 23.547], [1.919, 7.504, 23.544], [4.749, 0.56, 17.911], [1.956, 5.752, 21.588], [9.949, 7.38, 18.368], [0.894, 5.8, 17.839], [4.68, 5.753, 21.784], [0.544, 0.508, 22.076], [4.949, 0.528, 15.967], [0.776, 0.436, 19.911], [6.266, 4.011, 19.901], [2.168, 9.32, 19.451], [2.254, 2.231, 19.463], [9.611, 7.503, 23.596], [10.063, 3.974, 16.083], [0.546, 7.504, 22.072], [5.798, 7.502, 22.077], [3.21, 5.752, 23.172], [3.209, 2.254, 23.175], [4.359, 7.502, 23.6], [9.96, 0.583, 18.214], [3.211, 9.251, 23.174], [7.203, 2.253, 21.594], [7.166, 0.503, 23.547], [4.761, 7.51, 17.998], [0.598, 3.9, 11.754], [5.45, 7.511, 13.459], [8.195, 2.499, 15.256], [6.706, 4.967, 9.548], [2.243, 8.53, 16.158], [4.813, 2.635, 13.025], [9.451, 0.621, 16.262], [9.039, 9.133, 15.704], [2.765, 9.801, 14.347], [3.626, 5.645, 13.387], [6.12, 2.335, 17.875], [2.094, 3.13, 12.916], [7.23, 8.958, 14.598], [9.623, 7.209, 16.351], [3.607, 2.406, 17.882], [3.119, 1.388, 12.887], [8.482, 7.547, 19.758], [0.307, 5.808, 15.4], [5.023, 9.396, 14.676]]}, "run_times": ["melt and quench of 2 cells with the learned potential PET-MAD, 64 runs (163 atoms): 1,997 to 6,034 s each on 4 vCPUs (AMD EPYC, Intel Xeon).", "r²SCAN relaxation, 128 runs (163 atoms): 150 to 2,032 s each on 16 vCPUs (AMD EPYC, Intel Xeon).", "HSE06 single point, 4 runs (163 atoms): 460 to 1,134 s each on 16 vCPUs (AMD EPYC, Intel Xeon)."]}